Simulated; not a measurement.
{"formula": "Pd9Al2Sb", "space_group": "P4/mmm", "property": "optical response and colour of a metal", "method": {"name": "r²SCAN", "program": "dft", "known_error": "In our tests on 21 metals, its reflectance near 633 nm missed the measured one by 4 percentage points in the median, but by 19 to 28 in copper, TiN and AuAl₂, and in an earlier test by 38 in VN."}, "notes": ["The spectrum is that of independent particles, without local fields or spin–orbit coupling. The free electrons' damping isn't calculated, but taken as 0.1 eV. The transitions between bands are smeared by 0.1 eV, and their lifetimes, which would smooth peaks and dips, are left out.", "A reflectance is a flat surface's at normal incidence, and the colour is that of its mirror reflection in daylight. They and ε are means over polarisations. The film is free-standing and has that mean ε, and the sunlight is AM1.5G. The sphere is far smaller than the wavelength, and a value for a range is a mean over photon energy.", "The lowest plasmon is taken as the first energy at which ε₁ rises through zero with an ε₂ under 2, or under 5 if that zero is sharp."], "values": {"unscreened_plasma_energy_of_free_electrons_eV": 3.47, "least_unscreened_plasma_energy_over_polarisations_eV": 3.32, "polarisation_of_plasmon_and_onset": "none, as they are those of the mean ε", "lowest_plasmon_eV": null, "interband_onset_eV": null, "reflectance_percent": {"450 nm": 63, "550 nm": 63, "633 nm": 64, "650 nm": 64}, "permittivity_at_633_nm": {"ε1": -6.2, "ε2": 30}, "interband_ε2": {"0.5 eV": 49, "0.75 eV": 44, "1 eV": 38, "1.25 eV": 40, "1.5 eV": 38, "2 eV": 28, "3 eV": 13, "5 eV": 5.6}, "plasmonic_quality_−ε1/ε2_at_633_nm": 0.21, "colour_CIELAB": {"L*": 83, "a*": 0, "b*": -1, "C*": 1}, "sunlight_absorbed_by_an_opaque_piece_percent": 37, "daylight_through_a_10_nm_film_percent": 16, "width_of_hyperbolic_range_eV": 0.0, "absorption_of_a_small_sphere_in_water_um2_per_um3": {"400 to 700 nm": 12, "700 to 1350 nm": 3.4}, "mean_interband_ε2_from_800_to_2500_nm": 42}, "structure": {"cell": {"a": 3.927, "c": 11.73}, "sites": [["Pd", "1a", 0, 0, 0], ["Pd", "2e", 0, 0.5, 0.5], ["Pd", "2g", 0, 0, 0.3368], ["Pd", "4i", 0, 0.5, 0.1754], ["Al", "2h", 0.5, 0.5, 0.341], ["Sb", "1c", 0.5, 0.5, 0]], "relaxed_in": "r²SCAN", "starting_structure": "a calculated one from the Alexandria database"}, "ground_state": {"method": "r²SCAN", "program": "dft", "energy_above_hull_meV_per_atom": 37, "magnetic_order": "none"}, "notes_on_the_results": {"notes": ["The free electrons' plasma energy is 3.47 eV (3.5 across c and 3.3 along c). The mean ε₁ first rises through zero at 0.57 eV, but with an ε₂ of 55 that is too damped to count as a plasmon. The mean ε has no plasmon up to 24 eV.", "The mean ε₂ of the transitions between bands is already over 1 at 0.3 eV, the lowest energy that is looked at, so no onset is given.", "At 633 nm, depending on the polarisation, it reflects 63% across c and 66% along c, a contrast of 3 points.", "The absorption of a small sphere of it in water has no strong, clear peak between 0.5 and 5 eV, but rises to 84 μm² per μm³ by 5 eV. The sphere's plasmon needs ε₁ near −3.5 and a small ε₂.", "From 6.98 eV to 7.12 eV, ε₁ is negative for one polarisation and positive for another, and that is the widest of several such stretches. But to count as hyperbolic it has to be larger in size than ε₂ in both, and no such range is 0.05 eV wide. Within that stretch it comes nearest at 7.08 eV, where ε is 0.04 + 4.2i across c and −0.03 + 4.1i along c."]}, "run_times": {"this_property": ["r²SCAN single point with independent-particle optics (12 atoms, 324 k-points, 162-point k-mesh for the optics, 194 bands, k·p interpolation between the k-points): 2.9 min on 4 vCPUs (AMD EPYC)."]}}